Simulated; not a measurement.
{"molecule": "MoEtCl", "what": "How chloro(ethyl)molybdenum ionises, takes up an electron and breaks into ions, in the gas", "formula": "C2H5ClMo", "ligands": {"Et": "ethyl"}, "about": "Each species is calculated as one molecule in vacuum, in its lowest form found. Molecules are chosen to fill series, and some have never been made.", "note": "MoEtCl has 1 further Mo–H contact at a bonding distance (2.01 Å).", "series": ["The ions of MEtCl, in the gas", "The ions of MoClX, in the gas", "The ions of MoOₙEtCl, in the gas", "The ions of MoEtClₙ, in the gas", "Ions by the loss of Et from MEtCl, in the gas", "Ions by the loss of X from MoClX, in the gas", "Ions by the loss of Et from MoOₙEtCl, in the gas", "Ions by the loss of Et from MoEtClₙ, in the gas", "Ions by the loss of Cl from MEtCl, in the gas", "Ions by the loss of Cl from MoClX, in the gas", "Ions by the loss of Cl from MoOₙEtCl, in the gas", "Ions by the loss of Cl from MoEtClₙ, in the gas"], "method": {"program": "PySCF 2.15.1, with density fitting. Our own code converges most of its orbitals, by direct minimisation, moves the atoms, and does some of its sums in a faster order.", "structures": "Relaxed in ωB97X-D3(BJ) and def2-TZVP (def2-SVP on C and H past 12 atoms), with core potentials beyond Kr, and with diffuse s and p functions for an anion. Differences of its forces gave the harmonic vibrations. Hirshfeld's charges and spins rest on spherical, spin-restricted Hartree–Fock atoms in their ground configurations, with fractional fillings.", "search": "A neutral's shapes, conformers and spins were searched with the learned potential OrbMol-v2, and then with DFT. Each ion was relaxed in its likely spins, first in def2-SVP, from the neutral's structure, from forms that the potential proposed and, with up to 8 atoms, from stretched and bent ones. It's the lowest form that any start reached, even if its bonds changed. Other isomers weren't searched for, and may lie lower.", "energies": "Differences of single points on those structures, with all electrons and scalar relativity (X2C), in x2c-TZVPPall with diffuse s, p and d functions (on H, x2c-TZVPall with a diffuse s). Each electronic state is the lowest found in ωB97X-D3(BJ), and the other methods start from it. Open shells are unrestricted, and so is a singlet where that was found to lower it. The main method is ωB97M-V, whose VV10 term is added after convergence, and B2GP-PLYP is a double hybrid. Each species has the spin that is lowest in ωB97M-V, unless all three other functionals put another lower. PBE0, and r²SCAN more so, tend to spread a hole or an extra electron too widely, which makes such ions too stable. An anion counts only if it holds its electron, in ωB97M-V and at its own structure, since the energy of one that doesn't depends on the basis.", "CCSD(T)": "On BHandHLYP's determinant of the same state, in x2c-QZVPPall with diffuse s to f functions (on H, x2c-TZVPPall with diffuse s and p). The empty orbitals are cut to the natural ones with fillings over about 10⁻⁴, and MP2 adds the rest. The valence is correlated, with the outer core of groups 1 to 12 and the filled d shell of groups 13 and 14. It isn't extrapolated to a complete basis.", "shared_terms": "Every method's value includes the same spin–orbit shift, from two-component X2C with Boettger's screening, in a split-valence basis, with 30% exact and 70% non-collinear Slater exchange, whose spin part is scaled where a transition metal's spin would otherwise change. In tests that scaling itself lowered a state by up to 0.14 eV (2% of an ionisation energy), and which states had it isn't recorded. The shift can also miss much of a degenerate level's lowering, which matters most in small radicals of heavy metals. Adiabatic values and thresholds are for 0 K, with the same unscaled zero-point energies. Vertical ones have none. An affinity is positive where the anion lies below the neutral.", "neutrals_whose_search_was_refined_in_PBE0-D3(BJ)_in_dft": ["MoCl", "C2H5"]}, "checks_against_measurements": ["On 24 measured vertical ionisation energies of transition metals' compounds (d⁰ and d¹⁰ halides and oxides, metallocenes and two carbonyls), ωB97M-V is off by a mean of 0.22 eV (2.3%), which passes the limit of 5% that was set beforehand, as do its trends. It had no case like this one, so this counts as unchecked.", "On 23 measured adiabatic ionisation energies of transition metals' compounds (small oxides, carbonyls, Cp compounds and three monofluorides), ωB97M-V is off by a mean of 0.22 eV (2.9%), which passes the limit of 5% that was set beforehand, as do its trends. It had no case like this one, so this counts as unchecked.", "On 36 measured adiabatic electron affinities of transition metals' compounds (mostly oxides and carbonyls, with only two halides), ωB97M-V is off by a mean of 0.20 eV (9.8%), which passes the limit of 12% that was set beforehand, as do its trends. It had no case like this one, so this counts as unchecked.", "On 14 measured vertical detachment energies (two thirds of them of metal halides' closed-shell anions), ωB97M-V is off by a mean of 0.13 eV (2.7%), but that is too few to judge. It gave no value for 1 more. Its mean signed error is -2.0%, and its largest is 0.22 eV. Its differences between related molecules are 17% off, and 5 of the 5 that are clearly not zero have the right sign. The other methods' mean errors are PBE0-D3(BJ) 11.1% on 14, r²SCAN-D4 15.0% on 14, B2GP-PLYP-D3(BJ) 5.4% on 14, CCSD(T) 1.2% on 14.", "On 16 measured thresholds of dissociative ionisation (of halomethanes, three hydrides and three carbonyls), ωB97M-V is off by a mean of 0.25 eV (2.1%), which passes the limit of 3% that was set beforehand, as do its trends. It had no case like this one, so this counts as unchecked.", "Vertical affinities and the other thresholds have no check of their own."], "check_of_the_search": "120 of these molecules, of up to 25 atoms, were drawn at random and calculated again from other starts, with twice the search. Of 63 main-group ones, 59 kept their ionisation energies and adiabatic affinity within 0.05 eV (about 0.5% of an ionisation energy), and in 1 a value changed by over 0.2 eV or only one search found the ion. Of 57 with a transition metal, 54 kept their ionisation energies and adiabatic affinity within 0.05 eV (about 0.5% of an ionisation energy), and in none a value changed by over 0.2 eV or only one search found the ion.", "check_in_a_second_code": "Psi4 1.11 repeated ωB97M-V's single points for 56 small molecules drawn at random, from its own first guess and with no search for the electronic state. Of 99 adiabatic ionisation energies and affinities, 88 agree within 0.02 eV (about 0.2% of an ionisation energy, or 1% of an affinity), and 9 differ by over 0.1 eV. In 8 of those Psi4's total energies are the higher, as they would be if it stopped in a higher state. The median difference is 0.3 meV. ", "doubts": ["Some of these results are doubtful; see the notes after them."], "ionisation": {"vertical_ionisation_energy": {"eV": {"ωB97M-V": 7.77, "PBE0-D3(BJ)": 7.86, "r²SCAN-D4": 7.94, "B2GP-PLYP-D3(BJ)": 7.85, "CCSD(T)": 7.93}, "agreement": "They agree on its sign, and span 0.17 eV (2% of ωB97M-V's).", "of_which_eV": {"spin–orbit": -0.05}}, "adiabatic_ionisation_energy": {"eV": {"ωB97M-V": 7.62, "PBE0-D3(BJ)": 7.64, "r²SCAN-D4": 7.61, "B2GP-PLYP-D3(BJ)": 7.63, "CCSD(T)": 7.74}, "agreement": "They agree on its sign, and span 0.13 eV (2% of ωB97M-V's).", "of_which_eV": {"zero-point": 0.0, "spin–orbit": 0.0}}, "the_ion's_relaxation_from_the_neutral's_structure_in_ωB97M-V_eV": -0.19, "the_orbital_that_is_emptied_in_ωB97M-V": {"percent_on": {"Mo 4d": 57, "Mo 5s": 28, "Cl 3p": 7, "C 2p": 4}, "rms_radius_Å": 1.6, "without_that_electron_it_is_a": "quartet"}}, "attachment": {"vertical_electron_affinity": {"eV": {"ωB97M-V": 0.69, "PBE0-D3(BJ)": 0.47, "r²SCAN-D4": 0.44, "B2GP-PLYP-D3(BJ)": 0.49, "CCSD(T)": 0.68}, "agreement": "They agree on its sign, and span 0.25 eV (36% of ωB97M-V's).", "of_which_eV": {"spin–orbit": 0.0}}, "adiabatic_electron_affinity": {"the_ion_is": "rearranged", "eV": {"ωB97M-V": 1.06, "PBE0-D3(BJ)": 1.05, "r²SCAN-D4": 1.01, "B2GP-PLYP-D3(BJ)": 1.04, "CCSD(T)": 1.13}, "agreement": "They agree on its sign, and span 0.12 eV (11% of ωB97M-V's).", "of_which_eV": {"zero-point": 0.05, "spin–orbit": 0.0}}, "anion's_vertical_detachment_energy": {"the_ion_is": "rearranged", "eV": {"ωB97M-V": 2.26, "PBE0-D3(BJ)": 2.4, "r²SCAN-D4": 2.41, "B2GP-PLYP-D3(BJ)": 2.39, "CCSD(T)": 2.51}, "agreement": "They agree on its sign, and span 0.25 eV (11% of ωB97M-V's).", "of_which_eV": {"spin–orbit": -0.04}}, "the_ion's_relaxation_from_the_neutral's_structure_in_ωB97M-V_eV": -0.33, "the_extra_electron's_orbital_in_the_relaxed_anion_in_ωB97M-V": {"percent_on": {"Mo 4d": 47, "Mo 5s": 42, "C 2p": 7}, "rms_radius_Å": 1.8, "without_that_electron_it_is_a": "quintet"}, "notes": ["MoEtCl⁻ has 1 stretched or broken Mo–H bond (3.39 Å).", "A spectrum is unlikely to show the adiabatic value, since that form is so unlike the neutral, and a barrier may lie between them.", "In the search's def2-SVP, the lowest form with the neutral's bonds is a quartet 0.3 eV higher, which may not be a minimum."]}, "breaking": {"a_threshold_is": "The least energy that an electron has to bring, for two parts at rest in their lowest forms. An ion can appear later than that, since no barrier or rate of breaking is calculated, and attachment happens only at the molecule's resonances, which aren't calculated either. A negative threshold means that the step gives out energy. To break a bond into neutrals or an ion pair, an electron usually has to excite the molecule first, which can take several eV more than the energy given. Only the breaks that are listed were calculated, and another, such as one within a ligand or the loss of H2 or HX, may need less.", "breaks": [{"parts": [{"species": "MoCl", "name": "molybdenum monochloride", "spins": {"MoCl": "sextet", "MoCl⁺": "quintet", "MoCl⁻": "septet"}, "in_ωB97M-V_eV": {"adiabatic ionisation energy": 7.99, "adiabatic electron affinity": 1.12}}, {"species": "C2H5", "name": "ethyl radical", "spins": {"C2H5": "doublet", "C2H5⁺": "singlet", "C2H5⁻": "singlet"}, "in_ωB97M-V_eV": {"adiabatic ionisation energy": 7.99, "adiabatic electron affinity": -0.24}}], "thresholds": [{"bond dissociation energy at 0 K": "MoEtCl → MoCl + C2H5", "eV": {"ωB97M-V": 2.47, "PBE0-D3(BJ)": 2.45, "r²SCAN-D4": 2.37, "B2GP-PLYP-D3(BJ)": 2.53, "CCSD(T)": 2.56}, "agreement": "They agree on its sign, and span 0.19 eV (8% of ωB97M-V's).", "of_which_eV": {"zero-point": -0.12, "spin–orbit": 0.0}}, {"dissociative ionisation": "e⁻ + MoEtCl → MoCl⁺ + C2H5 + 2 e⁻", "eV": {"ωB97M-V": 10.46, "PBE0-D3(BJ)": 10.59, "r²SCAN-D4": 10.68, "B2GP-PLYP-D3(BJ)": 10.56, "CCSD(T)": 10.7}, "agreement": "They agree on its sign, and span 0.24 eV (2% of ωB97M-V's).", "of_which_eV": {"zero-point": -0.12, "spin–orbit": -0.05}, "dissociation_energy_of_MoEtCl⁺_into_these_in_ωB97M-V_eV": 2.84}, {"dissociative ionisation": "e⁻ + MoEtCl → MoCl + C2H5⁺ + 2 e⁻", "eV": {"ωB97M-V": 10.46, "PBE0-D3(BJ)": 10.62, "r²SCAN-D4": 10.66, "B2GP-PLYP-D3(BJ)": 10.62, "CCSD(T)": 10.65}, "agreement": "They agree on its sign, and span 0.20 eV (2% of ωB97M-V's).", "of_which_eV": {"zero-point": -0.08, "spin–orbit": 0.0}, "dissociation_energy_of_MoEtCl⁺_into_these_in_ωB97M-V_eV": 2.84}, {"dissociative attachment": "e⁻ + MoEtCl → MoCl⁻ + C2H5", "eV": {"ωB97M-V": 1.34, "PBE0-D3(BJ)": 1.31, "r²SCAN-D4": 1.2, "B2GP-PLYP-D3(BJ)": 1.45, "CCSD(T)": 1.33}, "agreement": "They agree on its sign, and span 0.25 eV (19% of ωB97M-V's).", "of_which_eV": {"zero-point": -0.13, "spin–orbit": 0.0}, "dissociation_energy_of_MoEtCl⁻_into_these_in_ωB97M-V_eV": 2.4}, {"dissociative attachment": "e⁻ + MoEtCl → MoCl + C2H5⁻", "eV": {"ωB97M-V": 2.71, "PBE0-D3(BJ)": 2.84, "r²SCAN-D4": 2.81, "B2GP-PLYP-D3(BJ)": 2.87, "CCSD(T)": 2.78}, "agreement": "They agree on its sign, and span 0.16 eV (6% of ωB97M-V's).", "of_which_eV": {"zero-point": -0.16, "spin–orbit": 0.0}, "dissociation_energy_of_MoEtCl⁻_into_these_in_ωB97M-V_eV": 3.77}, {"ion pair": "e⁻ + MoEtCl → MoCl⁻ + C2H5⁺ + e⁻", "eV": {"ωB97M-V": 9.34, "PBE0-D3(BJ)": 9.48, "r²SCAN-D4": 9.49, "B2GP-PLYP-D3(BJ)": 9.54, "CCSD(T)": 9.42}, "agreement": "They agree on its sign, and span 0.20 eV (2% of ωB97M-V's).", "of_which_eV": {"zero-point": -0.09, "spin–orbit": 0.0}}]}, {"parts": [{"species": "MoEt", "name": "ethylmolybdenum", "spins": {"MoEt": "sextet", "MoEt⁺": "quintet", "MoEt⁻": "quintet"}, "in_ωB97M-V_eV": {"adiabatic ionisation energy, to MoEt⁺ (rearranged)": 6.5, "adiabatic electron affinity": 0.58}, "notes": ["MoEt⁺ has 1 new Mo–C contact at a bonding distance (2.40 Å) and 1 new Mo–H contact at a bonding distance (1.95 Å).", "In the search's def2-SVP, the lowest form with the neutral's bonds is a septet 1.3 eV higher, which may not be a minimum."]}, {"species": "Cl", "name": "chlorine atom", "spins": {"Cl": "doublet", "Cl⁺": "triplet", "Cl⁻": "singlet"}, "in_ωB97M-V_eV": {"adiabatic ionisation energy": 12.99, "adiabatic electron affinity": 3.59}}], "thresholds": [{"bond dissociation energy at 0 K": "MoEtCl → MoEt + Cl", "eV": {"ωB97M-V": 4.49, "PBE0-D3(BJ)": 4.38, "r²SCAN-D4": 4.4, "B2GP-PLYP-D3(BJ)": 4.45, "CCSD(T)": 4.43}, "agreement": "They agree on its sign, and span 0.11 eV (2% of ωB97M-V's).", "of_which_eV": {"zero-point": -0.04, "spin–orbit": -0.04}}, {"dissociative ionisation": "e⁻ + MoEtCl → MoEt⁺ (rearranged) + Cl + 2 e⁻", "eV": {"ωB97M-V": 10.99, "PBE0-D3(BJ)": 11.03, "r²SCAN-D4": 11.17, "B2GP-PLYP-D3(BJ)": 11.04, "CCSD(T)": 11.08}, "agreement": "They agree on its sign, and span 0.18 eV (2% of ωB97M-V's).", "of_which_eV": {"zero-point": -0.04, "spin–orbit": -0.04}, "dissociation_energy_of_MoEtCl⁺_into_these_in_ωB97M-V_eV": 3.37}, {"dissociative ionisation": "e⁻ + MoEtCl → MoEt + Cl⁺ + 2 e⁻", "eV": {"ωB97M-V": 17.48, "PBE0-D3(BJ)": 17.35, "r²SCAN-D4": 17.43, "B2GP-PLYP-D3(BJ)": 17.34, "CCSD(T)": 17.33}, "agreement": "They agree on its sign, and span 0.15 eV (1% of ωB97M-V's).", "of_which_eV": {"zero-point": -0.04, "spin–orbit": -0.01}, "dissociation_energy_of_MoEtCl⁺_into_these_in_ωB97M-V_eV": 9.85}, {"dissociative attachment": "e⁻ + MoEtCl → MoEt⁻ + Cl", "eV": {"ωB97M-V": 3.91, "PBE0-D3(BJ)": 4.05, "r²SCAN-D4": 4.07, "B2GP-PLYP-D3(BJ)": 4.01, "CCSD(T)": 3.8}, "agreement": "They agree on its sign, and span 0.27 eV (7% of ωB97M-V's).", "of_which_eV": {"zero-point": -0.07, "spin–orbit": -0.04}, "dissociation_energy_of_MoEtCl⁻_into_these_in_ωB97M-V_eV": 4.96}, {"dissociative attachment": "e⁻ + MoEtCl → MoEt + Cl⁻", "eV": {"ωB97M-V": 0.9, "PBE0-D3(BJ)": 0.86, "r²SCAN-D4": 0.83, "B2GP-PLYP-D3(BJ)": 0.94, "CCSD(T)": 0.9}, "agreement": "They agree on its sign, and span 0.11 eV (12% of ωB97M-V's).", "of_which_eV": {"zero-point": -0.04, "spin–orbit": 0.0}, "dissociation_energy_of_MoEtCl⁻_into_these_in_ωB97M-V_eV": 1.96}, {"ion pair": "e⁻ + MoEtCl → MoEt⁺ (rearranged) + Cl⁻ + e⁻", "eV": {"ωB97M-V": 7.4, "PBE0-D3(BJ)": 7.51, "r²SCAN-D4": 7.6, "B2GP-PLYP-D3(BJ)": 7.53, "CCSD(T)": 7.55}, "agreement": "They agree on its sign, and span 0.20 eV (3% of ωB97M-V's).", "of_which_eV": {"zero-point": -0.04, "spin–orbit": 0.0}}]}], "notes": ["In ωB97M-V the lowest dissociative ionisation here is e⁻ + MoEtCl → MoCl⁺ + C2H5 + 2 e⁻, at 10.46 eV. Another is lower in r²SCAN-D4 and CCSD(T).", "In ωB97M-V the lowest dissociative attachment here is e⁻ + MoEtCl → MoEt + Cl⁻, at 0.90 eV. It's the lowest in the other methods too."]}, "structures": [{"species": "MoEtCl", "spin": "quintet", "⟨S²⟩_in_ωB97M-V": 6.02, "spins_relaxed": ["singlet", "triplet", "quintet"], "starts_relaxed": {"by the learned potential": 38, "by DFT": 3}, "in_ωB97X-D3(BJ)": {"parts": [{"part": "Mo", "count": 1, "Hirshfeld_charge_e": 0.41, "Hirshfeld_spin": 3.69}, {"part": "Et", "count": 1, "distances_Å": {"Mo–C": 2.091}, "Hirshfeld_charge_e": -0.1, "Hirshfeld_spin": 0.19}, {"part": "Cl", "count": 1, "distances_Å": {"Mo–Cl": 2.302}, "Hirshfeld_charge_e": -0.32, "Hirshfeld_spin": 0.12}], "angles_degrees": {"C–Mo–Cl": [128]}, "zero_point_energy_eV": 1.768, "atoms_Å": "Mo 0.000 0.000 0.000; C -0.524 -0.871 -2.228; C 0.017 -1.758 -1.132; H -1.529 -1.125 -2.562; H -0.655 0.225 -1.887; H 0.136 -0.760 -3.088; H -0.673 -2.536 -0.807; H 1.001 -2.175 -1.341; Cl 0.647 0.264 2.193"}}, {"species": "MoEtCl⁺", "spin": "quartet", "⟨S²⟩_in_ωB97M-V": 3.78, "spins_relaxed": ["doublet", "quartet", "sextet"], "starts_relaxed": {"by the learned potential": 44, "by DFT": 7}, "in_ωB97X-D3(BJ)": {"parts": [{"part": "Mo", "count": 1, "Hirshfeld_charge_e": 0.85, "Hirshfeld_spin": 2.73}, {"part": "Et", "count": 1, "distances_Å": {"Mo–C": 2.042}, "Hirshfeld_charge_e": 0.23, "Hirshfeld_spin": 0.11}, {"part": "Cl", "count": 1, "distances_Å": {"Mo–Cl": 2.203}, "Hirshfeld_charge_e": -0.09, "Hirshfeld_spin": 0.16}], "angles_degrees": {"C–Mo–Cl": [114]}, "zero_point_energy_eV": 1.765, "atoms_Å": "Mo 0.000 0.000 0.000; C -0.969 -1.247 -1.761; C -0.427 -1.923 -0.541; H -2.035 -1.382 -1.936; H -0.942 -0.070 -1.668; H -0.381 -1.390 -2.665; H -1.183 -2.355 0.122; H 0.426 -2.582 -0.684; Cl 1.999 0.694 -0.613"}}, {"species": "MoEtCl⁻", "spin": "sextet", "⟨S²⟩_in_ωB97M-V": 8.76, "spins_relaxed": ["doublet", "quartet", "sextet"], "electronic_energies_of_other_low_spins_over_this_one_eV": {"quartet": {"ωB97M-V": 0.27, "PBE0-D3(BJ)": 0.51, "r²SCAN-D4": 0.52, "B2GP-PLYP-D3(BJ)": 0.46}}, "starts_relaxed": {"by the learned potential": 60, "by DFT": 7}, "in_ωB97X-D3(BJ)": {"parts": [{"part": "Mo", "count": 1, "Hirshfeld_charge_e": 0.05, "Hirshfeld_spin": 4.68}, {"part": "Et", "count": 1, "distances_Å": {"Mo–C": 2.251}, "Hirshfeld_charge_e": -0.5, "Hirshfeld_spin": 0.18}, {"part": "Cl", "count": 1, "distances_Å": {"Mo–Cl": 2.49}, "Hirshfeld_charge_e": -0.54, "Hirshfeld_spin": 0.14}], "angles_degrees": {"C–Mo–Cl": [179]}, "zero_point_energy_eV": 1.721, "atoms_Å": "Mo 0.000 0.000 0.000; C -0.162 2.692 -1.770; C -1.071 1.674 -1.056; H -0.706 3.509 -2.276; H 0.458 2.205 -2.532; H 0.534 3.166 -1.066; H -1.778 1.264 -1.798; H -1.707 2.222 -0.340; Cl 1.213 -1.831 1.172"}}], "notes_on_the_results": {"doubts": ["The quintet of MoCl⁻ lies too close to its septet to be sure of its spin.", "In the reference determinant of B2GP-PLYP-D3(BJ), MoEt⁻ is a mixture of spins (⟨S²⟩ is 6.59, against 6.00 for a pure quintet), which makes B2GP-PLYP-D3(BJ) less sure.", "In the reference determinant of CCSD(T), MoEtCl⁻ at the neutral's structure is a mixture of spins (⟨S²⟩ is 4.11, against 3.75 for a pure quartet), which makes CCSD(T) and B2GP-PLYP-D3(BJ) less sure.", "In r²SCAN-D4, MoEtCl at the anion's structure slid away from the electronic state that it started in."]}, "run_times": ["search over shapes, conformers and spins, with the learned potential OrbMol-v2, 2 runs (8 to 9 atoms): 22 to 33 s each on 4 vCPUs (AMD EPYC, Intel Xeon).", "ωB97X-D3(BJ) relaxations of a neutral species, with its vibrations, and its single points in four functionals and with spin–orbit coupling, and its ions at that structure, its Hartree–Fock orbitals and its dipole in small fields, in PySCF, 5 runs (1 to 9 atoms): 20 to 957 s each on 4 vCPUs (AMD EPYC, Intel Xeon).", "CCSD(T) in a quadruple-zeta basis, in PySCF, 6 runs (9 atoms): 483 to 1,720 s each on 16 vCPUs (AMD EPYC, Intel Xeon).", "search over the ions' shapes, conformers and spins, with the learned potential OrbMol-v2, 3 runs (7 to 9 atoms): 36 to 48 s each on 4 vCPUs (AMD EPYC, Intel Xeon).", "ωB97X-D3(BJ) relaxations of a cation, with its vibrations, and its single points in four functionals and with spin–orbit coupling, in PySCF, 5 runs (1 to 9 atoms): 14 to 906 s each on 4 vCPUs (AMD EPYC, Intel Xeon).", "ωB97X-D3(BJ) relaxations of an anion, with its vibrations, and its single points in four functionals and with spin–orbit coupling, in PySCF, 5 runs (1 to 9 atoms): 13 to 1,014 s each on 4 vCPUs (AMD EPYC, Intel Xeon).", "CCSD(T) in a quadruple-zeta basis, in PySCF, 9 runs (2 to 8 atoms): 37 to 401 s each on 8 vCPUs (AMD EPYC, Intel Xeon).", "CCSD(T) in a quadruple-zeta basis, in PySCF, 6 runs (1 to 7 atoms): 6 to 39 s each on 4 vCPUs (AMD EPYC)."]}